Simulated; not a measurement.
{"formula": "Ba11W4O23", "space_group": "P1", "property": "spin–orbit splittings at the band edges", "method": {"name": "r²SCAN with spin–orbit coupling", "program": "dft", "known_error": "In our tests on 11 semiconductors with no atom heavier than tellurium, r²SCAN's split-off energies were typically 5% under the measured ones (in Carrier and Wei, arXiv:cond-mat/0403409), while its gaps are usually too narrow, and its spin splittings have had only one test against measurement (Sakano et al., arXiv:1205.3005)."}, "notes": ["The bands, and so the gap, were made self-consistent with spin–orbit coupling, with no atom moved.", "Coordinates of k are in the reciprocal axes of the conventional cell.", "The remaining notes are on the crystal's structure and ground state.", "In a wide-gap oxide of Ti, V, Nb, Ta, Mo or W, the gap in r²SCAN is typically 0 to 15% below the measured edge of absorption, by our tests."], "caution": "The crystal's structure or ground state is in some doubt; see the notes after the results.", "values": {"r²SCAN_gap_without_the_coupling_eV": 3.58, "r²SCAN_gap_with_the_coupling_eV": 3.53, "valence_top_at": "near k = (−0.29, 0.38, 0.25)", "conduction_bottom_at": "near k = (0, 0, 0.08)", "valence_spin_splitting_meV": 3, "conduction_spin_splitting_meV": 10, "conduction_spin_splitting_coefficient_α_eV_Å": 0.11}, "structure": {"cell": {"a": 12.037, "b": 12.253, "c": 12.359, "alpha": 60.48, "beta": 60.45, "gamma": 60.98}, "sites": [["Ba", "1a", 0, 0, 0], ["Ba", "1a", 0.0097, 0.9262, 0.5585], ["Ba", "1a", 0.0139, 0.5412, 0.5652], ["Ba", "1a", 0.0753, 0.1545, 0.1951], ["Ba", "1a", 0.0914, 0.5957, 0.1914], ["Ba", "1a", 0.0986, 0.1622, 0.6096], ["Ba", "1a", 0.2273, 0.767, 0.7845], ["Ba", "1a", 0.2274, 0.7868, 0.2522], ["Ba", "1a", 0.222, 0.2249, 0.8208], ["Ba", "1a", 0.3398, 0.1974, 0.2483], ["Ba", "1a", 0.3875, 0.5225, 0.5822], ["Ba", "1a", 0.4942, 0.5147, 1.0007], ["Ba", "1a", 0.4862, 0.9486, 0.56], ["Ba", "1a", 0.4986, 0.9649, 0.0317], ["Ba", "1a", 0.6213, 0.1531, 0.6222], ["Ba", "1a", 0.6511, 0.5637, 0.2038], ["Ba", "1a", 0.7243, 0.2137, 0.2356], ["Ba", "1a", 0.6627, 0.5703, 0.6161], ["Ba", "1a", 0.7144, 0.2157, 0.8433], ["Ba", "1a", 0.7175, 0.7442, 0.8085], ["Ba", "1a", 0.7251, 0.8121, 0.2447], ["Ba", "1a", 1.0028, 0.5286, 0.9675], ["W", "1a", 0.3587, 0.3679, 0.9142], ["W", "1a", 0.3589, 0.8706, 0.9078], ["W", "1a", 0.3692, 0.3677, 0.4036], ["W", "1a", 0.3665, 0.8574, 0.4085], ["W", "1a", 0.8528, 0.8765, 0.4058], ["W", "1a", 0.8627, 0.873, 0.8999], ["W", "1a", 0.8629, 0.3729, 0.9006], ["W", "1a", 0.8802, 0.3684, 0.4011], ["O", "1a", 0.2579, 0.5222, 0.3254], ["O", "1a", 0.2476, -0.0175, 0.019], ["O", "1a", 0.252, 0.5292, 0.8163], ["O", "1a", 0.3311, 0.2119, 0.4754], ["O", "1a", 0.2891, 0.4368, 0.0548], ["O", "1a", 0.2384, -0.0469, 0.5306], ["O", "1a", 0.2367, 0.7673, 1.0141], ["O", "1a", 0.246, 0.7604, 0.4717], ["O", "1a", 0.2512, -0.0133, 0.792], ["O", "1a", 0.2099, 0.3019, -0.0021], ["O", "1a", 0.0061, 0.4474, 0.8113], ["O", "1a", 0.2894, -0.0148, 0.2705], ["O", "1a", 0.5174, 0.3743, 0.407], ["O", "1a", 0.2663, 0.3947, 0.5694], ["O", "1a", 0.4454, 0.7278, 0.5459], ["O", "1a", 0.4646, 0.7543, 0.0252], ["O", "1a", 0.5032, 0.4424, 0.8238], ["O", "1a", 0.4783, -0.023, 0.8019], ["O", "1a", 0.4289, 0.2934, 0.7761], ["O", "1a", 0.467, 0.2064, 0.0071], ["O", "1a", 0.4718, 0.3312, 0.2434], ["O", "1a", 0.469, 0.7585, 0.7989], ["O", "1a", 0.4834, -0.0421, 0.3414], ["O", "1a", 0.4999, 0.7565, 0.2917], ["O", "1a", 0.8314, 0.3139, 0.3157], ["O", "1a", 0.7037, 0.0171, 0.473], ["O", "1a", 0.7292, 0.7828, 0.4745], ["O", "1a", 0.737, 0.3424, 0.5541], ["O", "1a", 0.7449, -0.0191, 0.0098], ["O", "1a", 0.7509, 0.7591, 0.007], ["O", "1a", 0.7551, -0.018, 0.7828], ["O", "1a", 0.7188, 0.3004, 0.9931], ["O", "1a", 0.7648, 0.4861, 1.0091], ["O", "1a", 0.775, 0.5141, 0.7737], ["O", "1a", 0.857, 0.5337, 0.2698], ["O", "1a", 0.8173, 0.9712, 0.2416], ["O", "1a", 0.8933, 0.7836, 0.5676], ["O", "1a", 0.9412, 0.4307, 0.4702], ["O", "1a", 0.9737, 0.7696, 0.0119], ["O", "1a", 0.9718, -0.0103, 0.7909], ["O", "1a", 0.9795, 0.7614, 0.7939], ["O", "1a", 0.9813, 0.9642, 0.3402], ["O", "1a", 0.9966, 0.7407, 0.3335], ["O", "1a", 0.954, 0.2344, 1.0261], ["O", "1a", 1.0413, 0.2308, 0.387], ["O", "1a", 0.9569, 0.26, 0.7953]], "relaxed_in": "r²SCAN", "starting_structure": "a calculated one from the Materials Project"}, "ground_state": {"method": "r²SCAN", "program": "dft", "energy_above_hull_meV_per_atom": 5, "magnetic_order": "none"}, "notes_on_the_results": {"notes": ["Without the coupling, neither edge is a threefold level that lies clear of the other bands, so no split-off energy is given.", "Spins at the valence edge: the band's two branches lie 3.1 meV apart. The edge lies 0.167 Å⁻¹ from the zone-boundary point k = (0, 0.5, 0.5), where time reversal makes them meet, and 6.0 meV higher than the band there. That is more than the splitting, so the edge has been moved by something else, and no linear coefficient describes it.", "Spins at the conduction edge: the band's two branches lie 9.9 meV apart. The edge lies 0.052 Å⁻¹ from Γ, where time reversal makes them meet, and 1.4 meV lower than the band there. Near Γ they part by 2αk, with a linear coefficient α of 0.11 eV Å roughly along [2 2 −3] and next to nothing across it. The spins keep mostly to one axis, roughly along [3 −1 −3]. Their component along it makes up 96% of their squared length, with each direction of k weighted by its splitting squared. Rashba's pattern makes up 13% of the spins' squared length, with the same weights.", "The remaining notes are on the crystal's structure and ground state.", "The crystal's relaxation moved far from the starting structure."]}, "run_times": {"this_property": ["r²SCAN+SOC single point with band energies (76 atoms, 12 k-points, with a search for the band edges over many further k-points): 23 min on 16 vCPUs (AMD EPYC)."]}}